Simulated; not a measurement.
{"formula": "BaAgScSe3", "space_group": "P2_1/m", "property": "point defect", "of": {"defect": "La on Ba's site"}, "method": {"name": "DD-RSH-CAM supercell at one k-point, with the atoms held where r²SCAN+rVV10 left them after a search in PBEsol, and corrected for its size", "program": "VASP 6.6.1, with our DFT code for the band gap and the permittivities, and pydefect 0.10.1 for the correction", "known_error": "Seventeen donors' levels were 0.19 eV from measured ones on average, but the six deeper than 0.1 eV were 0.4 off and the worst 1.7."}, "notes": ["Charges from +1 to −1 were calculated, in a supercell of 48 atoms whose images lie 10.5 Å apart. There, at one mean-value k-point, away from Γ, VASP relaxed ten defect structures with PBEsol, and then, with r²SCAN+rVV10, the best at each charge that the defect held. A relaxation stops, often at its first step in the second functional, once it is predicted to gain under 4 meV more in the first or 8 meV in the second, and that gain is counted. One that runs out of steps may have up to 50 meV left. The size correction (after Kumagai and Oba) uses a static permittivity of 13.0 to 18.9 by axis.", "Only the nearest neighbours are listed, so longer bonds may be left out.", "A shallow level's depth isn't the hybrid's own, since the model takes its mass and permittivity from the study in r²SCAN.", "The remaining notes are on the crystal's structure and ground state.", "r²SCAN+rVV10 puts Cu's and Ag's filled d levels too high, so such a compound's gap is typically 0.6 to 1.1 eV too narrow, and can close."], "caution": "Some of these results are doubtful; see the notes after them.", "values": {"host_band_gap_eV": 1.75, "stable_charges": [1, 0], "transition_levels": [{"charges": "+1/0", "above_valence_band_eV": 1.72, "below_conduction_band_eV": 0.03, "kind": "shallow donor"}]}, "structure": {"cell": {"a": 8.223, "b": 4.133, "c": 9.457, "beta": 107.6}, "sites": [["Ag", "2e", 0.0871, 0.25, 0.0933], ["Ba", "2e", 0.2249, 0.25, 0.7607], ["Sc", "2e", 0.6813, 0.25, 0.6533], ["Se", "2e", 0.1038, 0.25, 0.3732], ["Se", "2e", 0.544, 0.25, 0.3568], ["Se", "2e", 0.7278, 0.25, 0.9533]], "relaxed_in": "r²SCAN+rVV10", "starting_structure": "a calculated one from the Alexandria database"}, "ground_state": {"method": "r²SCAN+rVV10", "program": "our DFT code", "energy_above_hull_meV_per_atom": 0, "magnetic_order": "none"}, "notes_on_the_results": {"notes": ["VASP then ran DD-RSH-CAM on two of the defect's structures and on the perfect cell, with the atoms held. Those are the states that were stable in r²SCAN or might become so, with any other spin that lay lowest in PBEsol but that neither of the two could hold, and the hybrid hasn't tested any other charge. The valence-band top is the perfect cell's highest level, moved by r²SCAN's step from its k-point to the true top, and the gap of 1.8 eV is DD-RSH-CAM's by our DFT code. DD-RSH-CAM's share of exact exchange falls from 100% at short range to 14% at long range, which is the inverse of the crystal's electronic permittivity, and is half way between at 0.4 Å.", "As the Fermi level rises through the gap, the defect's charge goes from +1 to 0. (+1/0) is shallow: no deeper state of its electron was found, and a hydrogen-like model with a calculated band mass of 0.52 free-electron masses binds it by roughly 0.026 eV. No negative state was found to be stable in the gap.", "Counting from the valence-band top, the study from r²SCAN+rVV10's energies, in HSE06's gap of 1.4 eV, has (+1/0) shallow, about 0.026 eV from the conduction-band bottom by a hydrogen-like model.", "At a charge of +1, it has 7 Se at 3.11 to 3.37 Å and 3 Ag at 3.62 to 3.79 Å, where Ba had 7 Se at 3.22 to 3.49 Å and 3 Ag at 3.65 to 3.86 Å.", "In DD-RSH-CAM some of the charge is in a band at a charge of 0, so that state is left out.", "Where La has a partly filled d or f shell, its levels are less sure, since its structures and spins come from semilocal functionals, and a hybrid too can misplace such a shell. At a charge of −1 the extra electrons spread widely from each of the search's usual starting structures that settled in PBEsol, whose conduction band lies too low. So four distorted starting structures were relaxed again at a k-point where that band lies 0.34 eV higher. None gave a settled structure with those electrons localised in the gap. A DX centre isn't ruled out.", "These further numbers aren't settled. A state at a charge of 0 isn't counted, since some of the charge is in a band. If it is counted, then by DD-RSH-CAM's own states, at +1 and 0, (+1/0) lies 0.02 eV inside the conduction band. The energy of so spread an electron depends on the cell. At its one k-point, the perfect crystal's lowest empty level lies 0.51 eV above the conduction-band bottom, and the electron gains up to 0.23 eV by exchange with itself.", "Another form of this crystal is 4 meV per atom lower, so this one may be unstable to a distortion that this supercell can't hold."]}, "run_times": {"this_property": ["Our DFT code, r²SCAN DFPT permittivity and Born charges with their ground state (12 atoms, 80 k-points, further k-points of its own for the field's response): 78 s on 16 vCPUs (AMD EPYC).", "Our DFT code, RPA@r²SCAN dielectric matrix at one q-point with its ground state (12 atoms, 2 k-points, 1,278 empty bands, 150 eV screening cutoff): 34 s on 16 vCPUs (AMD EPYC).", "Our DFT code, DD-RSH-CAM single point (12 atoms, 48 k-points): 2.0 min on 16 vCPUs (AMD EPYC).", "Our DFT code, DD-RSH-CAM's screened stand-in single point with band energies (12 atoms, 48 k-points, bands at 1 k-point): 3.2 min on 16 vCPUs (AMD EPYC).", "Our DFT code, r²SCAN single point, 2 runs (12 atoms): 12 s (36 k-points) and 22 s (120 k-points) on 4 vCPUs (AMD EPYC).", "Our DFT code, r²SCAN single point with band energies (12 atoms, 80 k-points, bands at 141 k-points): 20 s on 16 vCPUs (AMD EPYC).", "Our DFT code, r²SCAN single point with band energies (12 atoms, 80 k-points, bands at 21 k-points): 25 s on 4 vCPUs (AMD EPYC).", "Our DFT code, HSE06 single point with band energies (12 atoms, 48 k-points, bands at 1 k-point): 3.1 min on 16 vCPUs (AMD EPYC).", "Our DFT code, r²SCAN single point with band energies (12 atoms, 70 k-points, bands at 4 k-points): 17 s on 4 vCPUs (AMD EPYC).", "Our DFT code, r²SCAN DFPT Γ-point phonons, permittivity and Born charges with their ground state (12 atoms, 80 k-points, further k-points of its own for the field's response): 2.4 min on 16 vCPUs (AMD EPYC).", "pydefect, finite-size charge corrections, 10 runs: 2 s each on 4 vCPUs (AMD EPYC), summing to 20 s.", "Its runs, timed or not, include those on the perfect crystal, and the semilocal search for the defect's structures."]}}